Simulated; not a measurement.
{"formula": "MgMnPd2", "space_group": "I4/mmm", "property": "magnetic ground state among collinear orders", "method": {"name": "r²SCAN", "program": "dft", "known_error": "On metals of V to Ni other than oxides and halides in our tests, it told rightly whether a magnet has a net moment or is an antiferromagnet in 82 of 96, made strong magnets' net moments 14% too large on average, and gave moments to 13 of 22 that have no magnetic order. Its competing phases and elements may have used any of our builds. Put on one zero, their energies agreed within 0.13 meV per atom in nine of ten, but about one magnetic run in fifty ended in another state."}, "notes": ["The moments are spins alone, and a site's is that within a sphere whose radius is about 0.4 of its atom's shortest bond.", "Plain r²SCAN's moments in the antiferromagnetic metals that we tested were about right where the measured ones are large, but 1 to 2 μB too high where those are about 2 μB or less. Plain r²SCAN also gives moments, small or large, to many metals that have no magnetic order."], "caution": "Some of these results are doubtful; see the notes after them.", "structure": {"cell": {"a": 4.223, "c": 6.845}, "sites": [["Mg", "2a", 0, 0, 0], ["Mn", "2b", 0, 0, 0.5], ["Pd", "4d", 0, 0.5, 0.25]], "relaxed_in": "r²SCAN", "starting_structure": "a calculated one from the Alexandria database"}, "values": {"magnetic_order": "antiferromagnetic", "kind_of_order_is_decided_in_this_method": true, "net_moment_μB_per_formula_unit": 0.0, "site_moments_μB": {"Mn": [4.18, -4.18]}, "list_of_orders": [{"order": "parallel spins", "energy_meV_per_magnetic_atom": 0}, {"order": "the ground state's order (spins opposed in 2/3 of the Mn–Mn pairs at 4.42 Å and none at 6.26 Å)", "energy_meV_per_magnetic_atom": 12.7}, {"order": "spins opposed in half of the Mn–Mn pairs at 4.42 Å and all at 6.26 Å", "energy_meV_per_magnetic_atom": 13.7}, {"order": "spins opposed in 1/4 of the Mn–Mn pairs at 4.42 Å and half at 6.26 Å", "energy_meV_per_magnetic_atom": 18.9}]}, "ground_state": {"method": "r²SCAN", "program": "dft", "energy_above_hull_meV_per_atom": 30}, "notes_on_the_results": {"notes": ["By their coarse meshes of k-points, the list's energies can be several meV off.", "The crystal's relaxation began in space group Fm-3m with 4 atoms in the primitive cell, and didn't keep that symmetry.", "Spins are parallel out to 4.22 Å, and opposed in all of the Mn–Mn pairs at 4.54 Å and in none at 5.97 Å. The spins form alternating (001) layers, 3.4 Å apart. In the usual cubic axes of the undistorted crystal, they are (100) layers.", "This is the lowest state found from five collinear starts. The list's distances and energies, per Mn, are from rougher runs with fewer k-points, on the structure relaxed from parallel spins. With the two compared states relaxed and with the full k-points, this state lies 43 meV per Mn below parallel spins. The list leaves out further states, from +34 up.", "This order ends lower than in the list, after a relaxation that strains the crystal by up to 9.0%.", "A start with parallel spins that is relaxed from this order's structure ends 21 meV per Mn above it. So the larger difference holds a change of structure, and isn't only a coupling of the spins."]}}